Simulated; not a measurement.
{"formula": "CaSn(OH)2Br2", "space_group": "P3m1", "property": "electric field gradients and quadrupole couplings", "method": {"name": "r²SCAN", "program": "dft", "known_error": "In our tests on 74 crystals, 83 quadrupole couplings of various elements lay typically 10% from the measured ones, and within 25% four times in five, though small ones can be far off."}, "notes": ["The gradients are for atoms at rest. Vzz is the tensor's principal value of largest size. A coupling is the size of eQVzz/h, for the isotope's tabulated quadrupole moment Q (Stone, IAEA, INDC(NDS)-0833, 2021). A site's number counts its element's sites in the structure's order.", "Spin–orbit coupling is left out, which can move the gradients at and beside Sn. In our tests it moved some heavy elements' by next to nothing, and Bi's in Bi₂Se₃ by over half.", "Our tests had no ²H. Where water or a CH₃, NH₃ or NH₄ group turns, a measured coupling is an average, and can be far smaller.", "The remaining notes are on the crystal's structure and ground state.", "The gap in r²SCAN is typically 20 to 30% too narrow, by our tests."], "structure": {"cell": {"a": 4.006, "c": 10.525}, "sites": [["Ca", "1a", 0, 0, 0], ["Sn", "1b", "1/3", "2/3", 0.4999], ["O", "1c", "2/3", "1/3", 0.0544], ["O", "1c", "2/3", "1/3", 0.5682], ["H", "1c", "2/3", "1/3", 0.1464], ["H", "1c", "2/3", "1/3", 0.6605], ["Br", "1a", 0, 0, 0.2985], ["Br", "1b", "1/3", "2/3", 0.8128]], "relaxed_in": "r²SCAN", "starting_structure": "a calculated one from the Open Quantum Materials Database"}, "values": {"sites": {"Ca": {"Vzz_1e21_V_per_m2": 3.55, "asymmetry": 0.0, "isotope": "43Ca", "quadrupole_coupling_size_MHz": 3.5, "highest_NQR_line_MHz": 0.751}, "Sn": {"Vzz_1e21_V_per_m2": 4.33, "asymmetry": 0.0}, "O1": {"Vzz_1e21_V_per_m2": 11.6, "asymmetry": 0.0, "isotope": "17O", "quadrupole_coupling_size_MHz": 7.16, "highest_NQR_line_MHz": 2.15}, "O2": {"Vzz_1e21_V_per_m2": 9.41, "asymmetry": 0.0, "isotope": "17O", "quadrupole_coupling_size_MHz": 5.82, "highest_NQR_line_MHz": 1.75}, "H1": {"Vzz_1e21_V_per_m2": 4.24, "asymmetry": 0.0, "isotope": "2H", "quadrupole_coupling_size_MHz": 0.293, "highest_NQR_line_MHz": 0.22}, "H2": {"Vzz_1e21_V_per_m2": 4.09, "asymmetry": 0.0, "isotope": "2H", "quadrupole_coupling_size_MHz": 0.282, "highest_NQR_line_MHz": 0.212}, "Br1": {"Vzz_1e21_V_per_m2": 10.5, "asymmetry": 0.0, "Vzz_axis": "along c (towards a neighbouring Ca)", "isotope": "79Br", "quadrupole_coupling_size_MHz": 78.5, "highest_NQR_line_MHz": 39.2}, "Br2": {"Vzz_1e21_V_per_m2": 7.81, "asymmetry": 0.0, "Vzz_axis": "along c", "isotope": "79Br", "quadrupole_coupling_size_MHz": 58.3, "highest_NQR_line_MHz": 29.2}}}, "ground_state": {"method": "r²SCAN", "program": "dft", "energy_above_hull_meV_per_atom": 68, "magnetic_order": "none"}, "notes_on_the_results": {"notes": ["By Löwdin's projections, Br1's p orbital along the axis of Vzz holds 1.76 electrons, and the two across it 1.84 each on average; Br2's p orbital along the axis of Vzz holds 1.79 electrons, and the two across it 1.87 each on average. These counts move charge from anions to cations, so they compare only between sites with like neighbours, and to about 0.03 electron. In our tests an imbalance of under 0.2 electron followed the gradient poorly."]}, "run_times": {"this_property": ["r²SCAN single point with electric field gradients (8 atoms, 243 k-points): 12 s on 4 vCPUs (Intel Xeon).", "r²SCAN single point (8 atoms, 243 k-points): 12 s on 4 vCPUs (Intel Xeon).", "Together these used 96 vCPU-seconds."]}}